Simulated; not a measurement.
{"formula": "NbWSi", "space_group": "Pnma", "property": "orbital make-up of the electronic states", "method": {"name": "r²SCAN, with Löwdin's projections of the states", "program": "our DFT code", "known_error": "In our tests on 61 crystals, our DFT code and VASP agreed within 0.05 eV on a centre and 1 point on a share nine times in ten, but another choice of orbitals often changes a share by 10 to 60% of itself, and typically moves a centre by 0.1 eV, or by 0.3 for an early metal's d and 0.7 for a metal's p."}, "notes": ["Our DFT code projects the states on free atoms' orbitals, made orthogonal by Löwdin's method, and our own script averages over energy, so counts and shares are approximate.", "A shell's centre is the mean energy of the middle 80% of its filled states, over all its element's atoms, and its marks are the means around their 10% and 90% points. Its count includes its share of the bonds, so a formally empty shell has one too.", "Energies are from the Fermi level, and states are counted down to −17 eV. A shell may have gaps between its marks, so its centre is a mean and needn't be a level. Weight in a distant band can pull a mark far out, and the centre too.", "Densities of states are of both spins, and are converged to about 5%, except beside narrow peaks and in dips. Those at the Fermi level are averaged over about 0.1 eV, so beside a steep edge they take in its tail.", "The rest of the states lies in shells that aren't named, such as most elements' outer s, or in no orbital, as between the atoms. Most metals' empty p shells aren't projected on, so their neighbours' counts and shares take in part of that weight.", "These states are calculated without spin–orbit coupling, which would split W 5d."], "values": {"filled_shells": {"Nb 4d": {"electrons_per_atom": 4.3, "centre_eV": -2.92, "lower_mark_eV": -6.4, "upper_mark_eV": -0.6}, "W 5d": {"electrons_per_atom": 5.1, "centre_eV": -3.27, "lower_mark_eV": -6.3, "upper_mark_eV": -1.0}, "Si 3p": {"electrons_per_atom": 2.8, "centre_eV": -4.36, "lower_mark_eV": -6.4, "upper_mark_eV": -2.2}}, "states_at_the_fermi_level_per_eV_per_atom": 0.56, "mean_states_per_eV_per_atom_in_ranges_from_the_fermi_level": {"−1.5 to 0 eV": 0.37, "−0.3 to 0 eV": 0.57, "0 to 0.3 eV": 0.6, "0 to 1.5 eV": 0.67}, "shares_at_the_fermi_level_percent": {"Nb 4d": 47, "W 5d": 42, "Si 3p": 5, "the rest": 6}, "states_at_the_fermi_level_per_eV_per_atom_of_its_element": {"Nb 4d": 0.79, "W 5d": 0.71, "Si 3p": 0.092}}, "structure": {"cell": {"a": 6.757, "b": 3.42, "c": 8.065}, "sites": [["Nb", "4c", 0.0384, 0.25, 0.1637], ["W", "4c", 0.1375, 0.25, 0.5607], ["Si", "4c", 0.2549, 0.25, 0.8573]], "relaxed_in": "r²SCAN", "starting_structure": "a calculated one from the Alexandria database"}, "ground_state": {"method": "r²SCAN", "program": "our DFT code", "energy_above_hull_meV_per_atom": 26, "magnetic_order": "none"}, "notes_on_the_results": {"notes": ["Within 1.5 eV of the Fermi level the density of states, per eV and atom and averaged over about 0.1 eV, is highest (0.94) at the upper end of that range. Within 1.5 eV of the Fermi level it is lowest (0.20) at −1.25 eV."]}, "run_times": {"this_property": ["Our DFT code, r²SCAN single point with density of states (12 atoms, 300 k-points, 1,520-point k-mesh for the density of states): 29 s on 16 vCPUs (AMD EPYC)."]}}